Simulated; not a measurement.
{"formula": "NiRh2O4", "space_group": "I4_1md", "property": "vacancy", "of": {"defect": "Ni vacancy", "charge": 0}, "method": {"name": "r²SCAN+U (U = 2.4 eV on Ni) supercell, relaxed in a fixed cell", "program": "dft", "known_error": ""}, "notes": ["Only the neutral defect was calculated, though in a crystal with a gap a charged one may cost less.", "The remaining notes are on the crystal's structure and ground state.", "In our tests on oxides of divalent Mn or Ni, the gap in r²SCAN with a U was mostly too narrow, by up to 1.8 eV.", "r²SCAN+U can choose the wrong magnetic order, or give one to a crystal that really has none.", "With a U, an order of the d orbitals can distort a crystal far more than it really does."], "values": {"formation_energy_with_its_atom_put_in_its_element_eV": null, "element_as": null, "change_of_net_moment_muB": null}, "structure": {"cell": {"a": 6.106, "c": 8.269}, "sites": [["Ni", "4a", 0, 0, 0], ["Rh", "8b", 0, 0.2486, 0.6172], ["O", "8b", 0, 0.2196, 0.3685], ["O", "8b", 0, 0.2723, 0.8628]], "relaxed_in": "r²SCAN+U (U = 2.4 eV on Ni)", "starting_structure": "a calculated one from the Materials Project"}, "ground_state": {"method": "r²SCAN+U", "program": "dft", "energy_above_hull_meV_per_atom": 50, "magnetic_order": "antiferromagnetic"}, "notes_on_the_results": {"notes": ["Its energy isn't settled. The crystal itself has a lower form, into which the defect lets it relax. With the atom put back, the supercell of 112 atoms relaxes to 4 meV per atom under the crystal, or 0.47 eV in all. There Ni has moved furthest, by 0.15 Å, and to within 0.1 Å the space group is P4_32_12. It changes how the orbitals are filled over 5.3 Å away, so the supercell has left the crystal's state. In a supercell of 112 atoms that repeats every 12.0 Å, the calculation gave 2.19 eV for the vacancy on Ni, against Ni's fitted energy. The vacancy is set against the supercell relaxed without it, which lies 0.47 eV under the undistorted crystal. A lone vacancy's energy in this crystal may be very different, so nothing here counts as a value. A learned potential (PET-OMat) gave DFT its first guess. Two further starting structures for DFT, on one of the sites, had a new bond between two of the vacancy's anions. One of those gave the lowest form, though those anions moved apart again. Its lead over the other forms may include the crystal's own gain. Such a starting structure might lower another site too.", "The remaining notes are on the crystal's structure and ground state.", "The crystal's relaxation began in space group I4_1/amd with 14 atoms in the primitive cell, and didn't keep that symmetry."]}, "run_times": {"this_property": ["The learned potential PET-OMat, relaxations of a supercell with a vacancy (111 atoms, 2 defect positions): 4.4 min on 16 vCPUs (AMD EPYC).", "r²SCAN+U relaxation in a fixed cell, 19 runs (2×2×2 k-mesh, spin-polarised): from 2.1 min (111 atoms, 5 steps) to 29 min (111 atoms, 13 steps) on 16 vCPUs (Intel Xeon), summing to 3.4 h.", "r²SCAN+U single point (28 atoms, 32 k-points, spin-polarised): 32 s on 4 vCPUs (Intel Xeon).", "r²SCAN+U single point, 3 runs (spin-polarised): from 22 s (28 atoms, 64 k-points) to 28 min (112 atoms, 16 k-points) on 16 vCPUs (Intel Xeon), summing to 38 min.", "Together these used 66 vCPU-hours.", "Its runs, timed or not, include those on the perfect crystal, but not any shared ones behind its element's energy."]}}